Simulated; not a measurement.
{"formula": "Li3(N2H4)(BH4)3", "space_group": "P2_1", "property": "relaxed structure and formation energy", "method": {"name": "r²SCAN", "program": "dft", "known_error": "On compounds other than oxides and halides in our tests, it missed measured formation enthalpies by 0.06 eV per atom and volumes by 1.6% on average. Its competing phases and elements may have used one too. Put on one zero, their energies agreed within 0.13 meV per atom in nine of ten, but about one magnetic run in fifty ended in another state."}, "notes": ["DFT took every step of the relaxation. No distortion of lower symmetry was looked for, except any that an order of spins or orbitals brings, so the crystal may be unstable against one.", "The hull is built from a list of measured and predicted phases of these elements, in the same method. Most of those were relaxed by a learned potential and then loosely by DFT, which in a few left the potential's cell as it was.", "The formation energy leaves out zero-point energy, which matters with so much hydrogen, and in our tests those of compounds rich in N–H bonds lay 0.06 to 0.19 eV per atom below their measured enthalpies.", "A label such as Li1 counts that element's sites, in the structure's order.", "The formation energy is relative to bcc Li, α-rhombohedral B, N₂ molecules and H₂ molecules.", "Our list of phases has no other structure of this formula, so none was compared.", "The gap in r²SCAN is typically 20 to 30% too narrow, by our tests."], "caution": "Some of these results are doubtful; see the notes after them.", "values": {"formation_energy_eV_per_atom": -0.318, "energy_above_hull_meV_per_atom": 94, "cohesive_energy_eV_per_atom": 3.25, "band_gap_eV": 6.51, "gap_is_direct": false, "least_direct_gap_eV": 6.61, "density_g_per_cm3": 0.82, "volume_Å3_per_atom": 8.18, "magnetic_order": "none", "dimensions_of_bonding": 3, "is_polar": true, "nearest_neighbours_Å": {"N–H": 1.02, "B–H": 1.21, "Li–H": 1.92}, "neighbours": {"Li1": "7 H at 1.92 to 2.13 Å", "Li2": "6 H at 1.96 to 2.16 Å and 1 N at 2.09 Å", "Li3": "5 H at 1.93 to 2.09 Å and 1 N at 2.06 Å [distorted LiH₅N trigonal prism]", "B1, B2 and B3": "4 H at 1.21 to 1.23 Å", "N1 and N2": "2 H at 1.02 Å (105° apart), 1 N at 1.45 Å and 1 Li at 2.06 to 2.09 Å", "H1, H2, H4, H7, H11 and H16": "1 B at 1.21 to 1.22 Å and 1 Li at 1.92 to 2.09 Å", "H3, H5, H8, H9, H10 and H13": "1 B at 1.22 to 1.23 Å and 2 Li at 1.98 to 2.16 Å", "H6, H12, H14 and H15": "1 N at 1.02 Å"}, "shortest_distances_of_other_pairs_Å": {"Li–B": 2.37, "Li–Li": 3.33}, "lowest_mixture_of_other_formulas": [{"formula": "Li(NH3)BH4", "space_group": "Pnma", "share_of_atoms": 0.694, "formation_energy_eV_per_atom": -0.386, "structure_is_from": "the Materials Project"}, {"formula": "LiBH4", "space_group": "Pnma", "share_of_atoms": 0.25, "formation_energy_eV_per_atom": -0.373, "structure_is_from": "the Materials Project"}, {"formula": "BN", "space_group": "P6_3/mmc", "share_of_atoms": 0.028, "formation_energy_eV_per_atom": -1.379, "structure_is_from": "the Materials Project"}, {"formula": "LiH", "space_group": "Fm-3m", "share_of_atoms": 0.028, "formation_energy_eV_per_atom": -0.468, "structure_is_from": "the Materials Project"}], "energy_above_that_mixture_meV_per_atom": 94}, "measured": ["Measured at 298 K: a = 7.498 Å, b = 7.066 Å, c = 7.898 Å and β = 93.34° (He et al., Physical Chemistry Chemical Physics, 2013; COD 7211300). The relaxed volume is 6.0% smaller. In the measured cell, the relaxed fractional coordinates put every atom but H within 0.27 Å of its measured place, and every H within 0.43 Å. A measured place of H is often rough, above all where it was found with X-rays, which hardly see H and put it too near the atom that it is bonded to. One Li atom's nearest B in the measured crystal lies at 2.31 Å, and in the relaxed one those two lie 2.37 Å apart. Either the calculation or the measurement may be at fault, since published coordinates are often much less sure than the cell.", "Measured: volume 8.70 Å³/atom (298 K, diffraction)."], "structure": {"cell": {"a": 7.466, "b": 6.889, "c": 7.644, "beta": 92.42}, "sites": [["Li", "2a", 0.0859, 0, 0.3126], ["Li", "2a", 0.2965, 0.4988, 0.2072], ["Li", "2a", 0.3015, 0.2614, 0.7359], ["B", "2a", 0.1191, 0.3188, 0.4322], ["B", "2a", 0.1425, 0.471, 0.9206], ["B", "2a", 0.3855, 0.8592, 0.2595], ["N", "2a", 0.3001, 0.9724, 0.8049], ["N", "2a", 0.4538, 0.8698, 0.7402], ["H", "2a", 0.0085, 0.9045, 0.0859], ["H", "2a", 0.0299, 0.829, 0.5098], ["H", "2a", 0.1004, 0.2897, 0.2745], ["H", "2a", 0.148, 0.6114, 0.0161], ["H", "2a", 0.1881, 0.5246, 0.7761], ["H", "2a", 0.1863, 0.8953, 0.7751], ["H", "2a", 0.2044, 0.4662, 0.4595], ["H", "2a", 0.1994, 0.1799, 0.4984], ["H", "2a", 0.2434, 0.343, 0.9755], ["H", "2a", 0.2704, 0.7711, 0.3363], ["H", "2a", 0.3241, 1.0073, 0.1942], ["H", "2a", 0.3149, 0.9682, 0.9379], ["H", "2a", 0.4424, 0.7576, 0.1434], ["H", "2a", 0.4392, 0.8718, 0.6072], ["H", "2a", 0.4469, 0.7268, 0.7739], ["H", "2a", 0.5052, 0.9047, 0.365]], "relaxed_in": "r²SCAN", "before_relaxation": {"source": "a measured one from the Crystallography Open Database", "space_group": "P2_1", "cell": {"a": 7.498, "b": 7.066, "c": 7.898, "beta": 93.34}, "sites": [["Li", "2a", 0.0809, 0, 0.3263], ["Li", "2a", 0.2807, 0.4709, 0.1822], ["Li", "2a", 0.3207, 0.2672, 0.7597], ["B", "2a", 0.1164, 0.3115, 0.4405], ["B", "2a", 0.147, 0.4664, 0.9144], ["B", "2a", 0.3626, 0.8302, 0.2661], ["N", "2a", 0.311, 0.9709, 0.814], ["N", "2a", 0.4582, 0.8679, 0.7427], ["H", "2a", 0.0129, 0.9312, 0.0849], ["H", "2a", 0.0247, 0.8342, 0.4914], ["H", "2a", 0.0853, 0.2611, 0.2934], ["H", "2a", 0.1814, 0.6048, 0.0038], ["H", "2a", 0.1866, 0.4995, 0.769], ["H", "2a", 0.193, 0.9125, 0.7655], ["H", "2a", 0.1998, 0.4606, 0.443], ["H", "2a", 0.2052, 0.1899, 0.5171], ["H", "2a", 0.233, 0.3302, 0.9697], ["H", "2a", 0.2336, 0.7431, 0.3141], ["H", "2a", 0.3128, 0.9821, 0.2054], ["H", "2a", 0.3173, 0.9474, 0.9429], ["H", "2a", 0.4345, 0.7374, 0.1583], ["H", "2a", 0.4401, 0.873, 0.6125], ["H", "2a", 0.4486, 0.7279, 0.7774], ["H", "2a", 0.4694, 0.8582, 0.3868]]}}, "notes_on_the_results": {"notes": ["Its volume ends 6% smaller than in the measured structure from which it began, which is beyond the usual error.", "Started from a learned potential's guess instead, DFT ends with 30 of the 48 atoms over 0.15 Å from the places that are given, by up to 0.98 Å for H, in a cell that is strained by up to 2%. That is 84 meV lower for all 48 atoms together, though on another k-mesh.", "The relaxed crystal is itself among the listed phases, one from the Materials Project, and the Materials Project or the COD lists a sample in its space group.", "No moments survive from a start with parallel spins.", "The band gap is indirect, from the zone-boundary point k = (0.5, 0, 0) to Γ. The least direct gap lies at Γ. Here k is in the reciprocal axes of the conventional cell."]}, "run_times": {"relaxation_and_ground_state": ["The learned potential PET-MAD, first guess at the structure, which DFT may not use (48 atoms): 36 s on 4 vCPUs (AMD EPYC).", "r²SCAN single point, 4 runs (48 atoms): from 12 s (24 k-points, spin-polarised) to 17 s (96 k-points) on 16 vCPUs (AMD EPYC), summing to 58 s.", "r²SCAN relaxation, 3 runs (48 atoms): from 9 s (24 k-points, 2 steps) to 17 s (24 k-points, 9 steps) on 16 vCPUs (AMD EPYC), summing to 41 s.", "r²SCAN single point with band energies, 2 runs (48 atoms, 24 k-points): 8 s (bands at 10 k-points) and 14 s (bands at 46 k-points) on 16 vCPUs (AMD EPYC).", "Together these used 35 vCPU-minutes."]}}